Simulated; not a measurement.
{"formula": "TiSnTe6", "space_group": "C2/m", "property": "spin–orbit splittings at the band edges", "method": {"name": "r²SCAN with spin–orbit coupling", "program": "dft", "known_error": "In our tests on 11 semiconductors with no atom heavier than tellurium, r²SCAN's split-off energies were typically 5% under the measured ones (in Carrier and Wei, arXiv:cond-mat/0403409), while its gaps are usually too narrow, and its spin splittings have had only one test against measurement (Sakano et al., arXiv:1205.3005)."}, "notes": ["The bands, and so the gap, were made self-consistent with spin–orbit coupling, with no atom moved.", "The crystal has an inversion, which with time reversal keeps every level twofold, so no band's spins are split.", "Coordinates of k are in the reciprocal axes of the conventional cell."], "caution": "Some of these results are doubtful; see the notes after them.", "values": {"r²SCAN_gap_without_the_coupling_eV": 0.47, "r²SCAN_gap_with_the_coupling_eV": 0.39, "valence_top_at": "near k = (0.33, 0, −0.5)", "conduction_bottom_at": "zone-boundary point k = (1, 0, −0.5)", "valence_spin_splitting_meV": 0, "valence_spin_splitting_coefficient_α_eV_Å": 0, "conduction_spin_splitting_meV": 0, "conduction_spin_splitting_coefficient_α_eV_Å": 0}, "structure": {"cell": {"a": 14.401, "b": 3.962, "c": 18.115, "beta": 105.63}, "sites": [["Ti", "4i", 0.2387, 0, 0.2513], ["Sn", "4i", 0.217, 0, 0.4012], ["Te", "4i", 0.0914, 0, 0.1118], ["Te", "4i", 0.1256, 0, 0.6645], ["Te", "4i", 0.1827, 0, 0.8264], ["Te", "4i", 0.3459, 0, 0.9827], ["Te", "4i", 0.3844, 0, 0.5361], ["Te", "4i", 0.4123, 0, 0.755]], "relaxed_in": "r²SCAN+rVV10", "starting_structure": "a calculated one from the Open Quantum Materials Database"}, "ground_state": {"method": "r²SCAN+rVV10", "program": "dft", "energy_above_hull_meV_per_atom": 9, "magnetic_order": "none"}, "notes_on_the_results": {"notes": ["In so narrow a gap the coupling may have inverted the bands, which this calculation doesn't check.", "Without the coupling, neither edge is a threefold level that lies clear of the other bands, so no split-off energy is given.", "The remaining notes are on the crystal's structure and ground state.", "In r²SCAN+rVV10, a gap as narrow as this crystal's is often half the real one, or less."]}, "run_times": {"this_property": ["r²SCAN single point (16 atoms, 24 k-points): 12 s on 4 vCPUs (AMD EPYC).", "r²SCAN single point (16 atoms, 90 k-points): 13 s on 16 vCPUs (AMD EPYC).", "r²SCAN single point with band energies, 4 runs (16 atoms, 54 k-points): from 10 s (bands at 15 k-points) to 28 s (bands at 84 k-points) on 16 vCPUs (AMD EPYC), summing to 74 s.", "r²SCAN+SOC single point with band energies (16 atoms, 40 k-points, with a search for the band edges over many further k-points): 47 s on 16 vCPUs (AMD EPYC).", "Together these used 37 vCPU-minutes."]}}